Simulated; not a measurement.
{"formula": "C8H20I4N2O2Pb", "space_group": "C2/c", "property": "band gap", "method": {"name": "HSE06, without phonons or spin–orbit coupling, but for the values that name the coupling", "program": "dft", "known_error": "In our tests on ten halides of Tl or Pb, HSE06 without spin–orbit coupling missed the measured gap by 0.3 eV on average, either way."}, "notes": ["The change that spin–orbit coupling makes to the gap is from HSE06 made self-consistent with it.", "HSE06's band edges weren't searched for again with the coupling, so its gap with that may really be narrower.", "If this is a halide perovskite, its gap with the coupling is far too narrow: in our tests by 0.5 eV with germanium, and in static cubic cells by 1.1 to 2.1 with tin and 1.5 with lead.", "Coordinates of k are in the reciprocal axes of the conventional cell."], "caution": "The crystal's structure or ground state is in some doubt; see the notes after the results.", "values": {"band_gap_eV": 2.49, "gap_type": "direct", "valence_top_at": "zone-boundary point k = (1, 0, 0)", "conduction_bottom_at": "zone-boundary point k = (1, 0, 0)", "least_direct_gap_eV": 2.49, "band_gap_with_spin_orbit_eV": 1.52, "least_direct_gap_with_spin_orbit_eV": 1.52}, "structure": {"cell": {"a": 9.364, "b": 8.667, "c": 23.023, "beta": 94.58}, "sites": [["N", "8f", 0.0821, 0.2147, 0.1111], ["H", "8f", 0.007, 0.0988, 0.183], ["H", "8f", 0.0395, 0.318, 0.1243], ["H", "8f", 0.0662, 0.0223, 0.6273], ["H", "8f", 0.0848, 0.1775, 0.5246], ["H", "8f", 0.1194, 0.3177, 0.0309], ["H", "8f", 0.1386, 0.1133, 0.0335], ["H", "8f", 0.1422, 0.2964, 0.4681], ["H", "8f", 0.1884, 0.2117, 0.127], ["H", "8f", 0.1984, 0.0269, 0.8763], ["H", "8f", 0.2064, 0.1768, 0.3813], ["Pb", "4e", 0, 0.6085, 0.25], ["C", "8f", 0.0057, 0.0817, 0.136], ["C", "8f", 0.0737, 0.2104, 0.046], ["C", "8f", 0.081, 0.1924, 0.4775], ["C", "8f", 0.1451, 0.0743, 0.3924], ["O", "8f", 0.1448, 0.06, 0.4539], ["I", "8f", 0.0537, 0.3962, 0.8896], ["I", "8f", 0.2372, 0.3427, 0.2514]], "relaxed_in": "r²SCAN+rVV10", "starting_structure": "a measured one from the Crystallography Open Database"}, "ground_state": {"method": "r²SCAN+rVV10", "program": "dft", "energy_above_hull_meV_per_atom": 132, "band_gap_eV": 2.24, "band_gap_with_spin_orbit_eV": 1.32, "magnetic_order": "none"}, "notes_on_the_results": {"notes": ["The remaining notes are on the crystal's structure and ground state.", "The ground state's band edges weren't searched for again with spin–orbit coupling, so its gap with that may be too wide."]}, "run_times": {"this_property": ["HSE06 single point with band energies, 2 runs (74 atoms, 9 k-points): 39 s (bands at 2 k-points) and 43 s (bands at 5 k-points) on 32 vCPUs (AMD EPYC).", "HSE06+SOC single point with band energies (74 atoms, 9 k-points, bands at 2 k-points): 3.3 min on 32 vCPUs (AMD EPYC).", "Together these used 2.5 vCPU-hours."]}}